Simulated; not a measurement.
{"formula": "TbCoGa5", "space_group": "P4/mmm", "property": "relaxed structure and formation energy", "method": {"name": "r²SCAN", "program": "our DFT code", "known_error": "On compounds of trivalent lanthanides with 4f in the core in our tests, it missed measured volumes by 1.5% and five formation enthalpies by 0.1 eV per atom on average. Its competing phases and elements may have used one too. Put on one zero, their energies agreed within 0.13 meV per atom in nine of ten, but about one magnetic run in fifty ended in another state."}, "notes": ["A learned potential took the relaxation's first steps, and DFT finished it. No distortion of lower symmetry was looked for, except any that an order of spins or orbitals brings, so the crystal may be unstable against one.", "The hull is built from a list of measured and predicted phases of these elements, in the same method. Most of those were relaxed by a learned potential and then loosely by DFT, which in a few left the potential's cell as it was.", "The states at the Fermi level are averaged over about 0.1 eV.", "A label such as Ga1 counts that element's sites, in the structure's order.", "Our list of phases has no other structure of this formula, so none was compared.", "Tb is calculated as trivalent, with its 4f electrons held in the core, so their moment and levels are left out. Its PAW file is pslibrary's, regenerated with an added f projector that was set by agreement with VASP.", "Holding 4f in the core leaves false steps in formation energy from one lanthanide to the next. The energy above the hull mostly cancels these steps. r²SCAN puts the magnetic metals Cr, Fe and Co too low in energy beside many of their compounds, so one that has been made can seem unstable, most of all where that element is among its competing phases. In our tests, the formation energies of CoSb, Co₂P, Zr₂Co, HfCo₂, FeGe, FeSi and Cr₃Si lay about 0.1 to 0.2 eV per atom above measured ones, but those of Pt's alloys with Cr or Fe (CrPt₃, FePt, FePt₃ and Fe₃Pt) lay about as far below. A frozen 4f shell overstates the lanthanides' contraction. In our r²SCAN tests against measured cells, insulators' volumes were typically 2% too large with Pr or Nd and 1 to 2% too small with Dy to Tm, against 0.5% too large with Y, La or Lu."], "values": {"formation_energy_eV_per_atom": -0.463, "energy_above_hull_meV_per_atom": 0, "band_gap_eV": 0.0, "states_at_fermi_level_per_eV_per_atom": 0.26, "unenhanced_sommerfeld_coefficient_mJ_per_K2_per_mol_of_atoms": 0.61, "density_g_per_cm3": 7.94, "volume_Å3_per_atom": 16.93, "magnetic_order_without_4f_moments": "none", "dimensions_of_bonding": 3, "is_polar": false, "nearest_neighbours_Å": {"Co–Ga": 2.45, "Tb–Ga": 2.96}, "neighbours": {"Tb": "12 Ga (4 at 2.96 and 8 at 2.97 Å)", "Co": "8 Ga at 2.45 Å [cube]", "Ga1": "4 Tb at 2.96 Å and 8 Ga at 2.97 Å [cuboctahedron]", "Ga2": "2 Co at 2.45 Å, 7 Ga (1 at 2.54, 4 at 2.96 and 2 at 2.97 Å) and 2 Tb at 2.97 Å"}, "shortest_distances_of_other_pairs_Å": {"Tb–Co": 3.38}, "lowest_mixture_of_other_formulas": [{"formula": "Tb4Co3Ga16", "space_group": "P4/mmm", "share_of_atoms": 0.773, "formation_energy_eV_per_atom": -0.528, "structure_is_from": "the Materials Project"}, {"formula": "CoGa3", "space_group": "P4_2/mnm", "share_of_atoms": 0.168, "formation_energy_eV_per_atom": -0.187, "structure_is_from": "the Materials Project"}, {"formula": "TbGa6", "space_group": "P4/nbm", "share_of_atoms": 0.059, "formation_energy_eV_per_atom": -0.357, "structure_is_from": "the Materials Project"}], "energy_above_that_mixture_meV_per_atom": -2}, "structure": {"cell": {"a": 4.186, "c": 6.764}, "sites": [["Tb", "1a", 0, 0, 0], ["Co", "1b", 0, 0, 0.5], ["Ga", "1c", 0.5, 0.5, 0], ["Ga", "4i", 0, 0.5, 0.3124]], "relaxed_in": "r²SCAN", "before_relaxation": {"source": "a calculated one from the Materials Project", "space_group": "P4/mmm", "cell": {"a": 4.177, "c": 6.778}, "sites": [["Tb", "1a", 0, 0, 0], ["Co", "1b", 0, 0, 0.5], ["Ga", "1c", 0.5, 0.5, 0], ["Ga", "4i", 0, 0.5, 0.3123]]}}, "measured": ["The measured ordered moment of its Tb atoms is 8.92 μB, at 1.5 K, by neutron diffraction, on a powder (Watanuki et al., Journal of the Physical Society of Japan, 2011). The calculation holds the 4f electrons of Tb in the core, and so leaves out their moments.", "An ordered moment that is measured by neutrons includes the orbital part, and in an antiferromagnet is lowered by zero-point fluctuations of the spins, while a calculated one is the spin within a sphere."], "notes_on_the_results": {"notes": ["The formation energy is relative to hcp Tb (taken without spin, though weak 5d moments would lower it by about 20 meV per atom), ferromagnetic fcc Co (lower in r²SCAN than its usual form) and α-Ga.", "The relaxed crystal is itself among the listed phases, one from the Materials Project, and the Materials Project or the COD lists a sample in its space group.", "No lower state came from starting with parallel or opposed spins."]}, "run_times": {"relaxation_and_ground_state": ["Our DFT code, r²SCAN single point, 10 runs: from 7 s (7 atoms, 294 k-points, light settings) to 31 s (14 atoms, 144 k-points, spin-polarised, light settings) on 4 vCPUs (AMD EPYC), summing to 2.6 min.", "Our DFT code, r²SCAN relaxation (7 atoms, 300 k-points, 5 steps): 17 s on 4 vCPUs (AMD EPYC).", "Our DFT code, r²SCAN single point with band energies (7 atoms, 384 k-points, bands at 186 k-points): 16 s on 4 vCPUs (AMD EPYC).", "Together these used 13 vCPU-minutes."]}}